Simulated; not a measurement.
{"formula": "Dy2O3", "space_group": "Ia-3", "property": "point defect", "of": {"defect": "C on Dy's site", "site": ["Dy", "24d", 0.2825, 0, 0.25]}, "method": {"name": "DD-RSH-CAM supercell at one k-point, with the atoms relaxed from where r²SCAN left them after a search in PBEsol, and corrected for its size, with r²SCAN's changes of energy in a larger supercell of 160 atoms", "program": "VASP 6.6.1, with our DFT code for the band gap and the permittivities, and pydefect 0.10.1 for the correction", "known_error": "This sort of defect wasn't checked systematically, but donors' levels deeper than 0.1 eV were 0.4 eV from measured ones on average, and anion vacancies' 0.2 eV; those tests had no larger supercell and no relaxation in the hybrid. This method failed a later check on impurities of many sorts, though it would have passed without the cases in Ge. It missed 6 of 24 measured levels, and we allowed at most a fifth. With each missed one put at a band edge, it was off by 19% of the gap on average, and a guess of mid-gap by 28%. That leaves out 82 more, which it hadn't settled or hadn't been run for. Of the 17 in hosts other than Ge it missed 3, and was off by 14%, against that guess's 25%."}, "notes": ["The remaining notes are on the crystal's structure and ground state.", "Dy is calculated as trivalent, with its 4f electrons held in the core, so their moment and levels are left out. Its PAW file is pslibrary's, regenerated with an added f projector that was set by agreement with VASP.", "The gap in r²SCAN is usually too narrow, but the 4f levels that are left out, above all Pr's and Tb's, can really lie inside a wide gap, and make the real one narrower still."], "caution": "Some of these results are doubtful; see the notes after them.", "structure": {"cell": {"a": 10.598}, "sites": [["Dy", "8a", 0, 0, 0], ["Dy", "24d", 0.2825, 0, 0.25], ["O", "48e", 0.0986, 0.141, 0.6295]], "relaxed_in": "r²SCAN", "starting_structure": "a calculated one from the Materials Project"}, "values": {"host_band_gap_eV": 6.91, "stable_charges": [1, -1, -2, -3], "transition_levels": [{"charges": "+1/-1", "above_valence_band_eV": 4.79, "below_conduction_band_eV": 2.12}, {"charges": "-1/-2", "above_valence_band_eV": 6.31, "below_conduction_band_eV": 0.6}, {"charges": "-2/-3", "above_valence_band_eV": 6.33, "below_conduction_band_eV": 0.58}], "capture_of_a_carrier": {"charge_before": -2, "captures": "hole", "zero_phonon_line_eV": 6.31, "relaxation_energy_eV": 1.68, "mean_phonon_energy_meV": 102, "huang_rhys_factor": null, "classical_barrier_to_nonradiative_capture_eV": 3.19, "emission_peak_if_radiative_eV": 4.63, "emission_width_at_300_K_eV": 0.99}}, "ground_state": {"method": "r²SCAN", "program": "our DFT code", "energy_above_hull_meV_per_atom": 0, "magnetic_order_without_4f_moments": "none"}, "notes_on_the_results": {"notes": ["Charges from +1 to −3 were calculated, in a supercell of 80 atoms whose images lie 10.6 Å apart. There, at one mean-value k-point, away from Γ, VASP relaxed 49 defect structures with PBEsol, and then, with r²SCAN, the best at each charge that the defect held. A relaxation stops, often at its first step in the second functional, once it is predicted to gain under 4 meV more in the first or 8 meV in the second, and that gain is counted. One that runs out of steps may have up to 50 meV left. The size correction (after Kumagai and Oba) uses a static permittivity of 12.8. Each of two sites of Dy had its own search through the charges. The numbers here are for the site Dy2, on which the defect costs least in r²SCAN, to within 0.05 eV, at a charge of −1.", "VASP then relaxed the perfect cell and five of the defect's structures in DD-RSH-CAM, on the same lattice. The perfect cell's atoms moved by up to 0.02 Å, which gained 0.08 eV, and the defect's structures were given the same moves beforehand. The valence-band top is the perfect cell's highest level, moved by r²SCAN's step from its k-point to the true top. The gap of 6.91 eV is DD-RSH-CAM's by our DFT code on r²SCAN's structure, plus the 0.02 eV by which relaxing widened it at the cell's k-point. The 4f electrons of Dy are held in the core, so any band edge, level or trapping that they would bring is left out. DD-RSH-CAM's share of exact exchange falls from 100% at short range to 26% at long range, which is the inverse of the crystal's electronic permittivity, and is half way between at 0.4 Å.", "With r²SCAN, VASP also relaxed the states that are stable or nearly so in a larger supercell, of 160 atoms whose images lie 15.0 Å apart, and corrected them likewise. That changed their energies by +0.06 eV at +1, +0.08 eV at 0, +0.03 eV at −1, +0.02 eV at −2 and 0.00 eV at −3. DD-RSH-CAM wasn't run in that cell, and its energies at those charges are given the same changes.", "As the Fermi level rises through the gap, the defect's charge goes from +1 to −1, then −2, then −3. (+1/−1) lies 4.79 eV above the valence-band top and 2.12 eV below the conduction-band bottom. It takes more than one electron at once (negative U), and there the charge 0 lies 0.59 eV higher. (−1/−2) lies 6.31 eV above the valence-band top and 0.60 eV below the conduction-band bottom. (−2/−3) lies 6.33 eV above the valence-band top and 0.58 eV below the conduction-band bottom.", "Counting from the valence-band top, the study from r²SCAN's energies, in HSE06's gap of 5.5 eV, has (+1/−1) at 3.51 eV; (−1/−2) at 4.98 eV; (−2/−3) at 5.03 eV. That puts (+1/−1) 1.97 eV, (−1/−2) 0.50 eV and (−2/−3) 0.45 eV below HSE06's conduction-band bottom.", "At a charge of +1, it has 3 O at 1.26 to 1.30 Å, where Dy had 6 O at 2.26 to 2.31 Å (of which 3 O are now 3.40 to 3.78 Å away), and lies 1.3 Å off the site, and one O atom has moved 1.2 Å off its site. At a charge of −1, it has 2 O at 1.30 Å, where Dy had 6 O at 2.26 to 2.31 Å (of which 4 O are now 3.38 to 4.10 Å away), and lies 1.8 Å off the site. At a charge of −2, with one unpaired electron and 50% of the atoms' spin on one C, it has 2 O at 1.39 Å, where Dy had 6 O at 2.26 to 2.31 Å (of which 4 O are now 3.62 to 4.26 Å away), and lies 2.0 Å off the site. At a charge of −3, it has 2 O at 1.49 Å, where Dy had 6 O at 2.26 to 2.31 Å (of which 4 O are now 4.17 to 4.34 Å away), and lies 2.3 Å off the site.", "The defect's own relaxation in DD-RSH-CAM gained 0.23 eV at +1, 0.26 eV at 0, 0.16 eV at −1, 0.12 eV at −2 and 0.14 eV at −3.", "At a charge of −2 the defect can capture a hole from the valence-band top, which frees 6.31 eV. The atoms then move, by 3.6 amu^½ Å in mass-weighted distance, and give 1.68 eV to phonons, so the emission peaks at 4.63 eV. Of that relaxation, 0.32 eV is the correction for the cell's size, mostly for the ions' polarisation beyond it. The motion and its forces are only those within the cell. By the forces that set off that motion, the phonons' mean energy is 102 meV, and so the Huang–Rhys factor is 17. That makes the band 0.97 eV wide at half its height in the cold, and 0.99 eV at 300 K. The two states' parabolas cross 3.2 eV up, which is the classical barrier to capture without light. Any error in DD-RSH-CAM's gap passes into these energies. Stiff modes rule the phonons' mean energy, and far softer ones the atoms' motion, so that Huang–Rhys factor can't be trusted. This hybrid's light wasn't checked against measurement.", "The levels on the other site are only for information, and are from r²SCAN's energies in the first supercell, counted from HSE06's valence-band top. On Dy1 it costs 0.33 eV more in mid-gap, and has (+1/−1) at 3.81 eV; (−1/−3) at 4.76 eV.", "At a charge of −2 and −3 it has moved so far that it is really an interstitial beside a vacancy. Only the nearest neighbours are listed, so longer bonds may be left out. An element's sites are numbered in the order in which the structure lists them.", "The charge −2 is stable by only 0.01 eV, which is within this method's error, so it may not be stable at all. In our tests on nine oxides of Zn, Cd or main-group metals, DD-RSH-CAM's gap was always wider than the measured one, by 0.7 eV on average. So this gap may be too wide, and levels may lie nearer one edge or both than is given.", "The functionals r²SCAN, HSE06 and DD-RSH-CAM agree that this defect can turn positive (a donor level) or negative (an acceptor level), but not on its charges: in r²SCAN and DD-RSH-CAM it is stable at a charge of +1, −1, −2 and −3; in HSE06 at +1, −1 and −3. A level counts here however deep it is, and needn't dope the crystal. Further charges may be stable in HSE06. Of the levels that can be compared, (+1/−1) differs most: r²SCAN, HSE06 and DD-RSH-CAM put it 64%, 67% and 69% of the way up their gaps, and differ by 5% of the gap. These results aren't independent: each hybrid starts from r²SCAN's structures and spins and tries no other charge, and r²SCAN takes HSE06's band edges.", "The remaining notes are on the crystal's structure and ground state.", "Only estimates put some other structures of this formula higher, so one may still be lower. They rest partly on a stored DFT result in VASP's r²SCAN+rVV10, shifted by a fit to the scale of our DFT code's r²SCAN, and partly on a structure that a learned potential relaxed, and DFT didn't."]}, "run_times": {"this_property": ["Our DFT code, r²SCAN DFPT permittivity and Born charges with their ground state (40 atoms, 3×3×3 k-mesh): 87 s on 16 vCPUs (AMD EPYC).", "Our DFT code, RPA@r²SCAN dielectric matrix at one q-point with its ground state (40 atoms, 1 k-point, 2,483 empty bands, 100 eV screening cutoff): 50 s on 16 vCPUs (AMD EPYC).", "Our DFT code, DD-RSH-CAM single point (40 atoms, 2×2×2 k-mesh): 90 s on 16 vCPUs (AMD EPYC).", "Our DFT code, DD-RSH-CAM's screened stand-in single point with band energies (40 atoms, 2×2×2 k-mesh, bands at 2 k-points): 3.1 min on 16 vCPUs (AMD EPYC).", "Our DFT code, r²SCAN single point (40 atoms, 3×3×3 k-mesh): 10 s on 4 vCPUs (AMD EPYC).", "Our DFT code, HSE06 single point with band energies (40 atoms, 2×2×2 k-mesh, bands at 2 k-points): 2.6 min on 16 vCPUs (AMD EPYC).", "Our DFT code, r²SCAN single point with band energies (40 atoms, 32 k-points, bands at 4 k-points): 18 s on 4 vCPUs (AMD EPYC).", "Our DFT code, r²SCAN DFPT Γ-point phonons, permittivity and Born charges with their ground state (40 atoms, 3×3×3 k-mesh): 9.3 min on 16 vCPUs (AMD EPYC).", "pydefect, finite-size charge corrections, 60 runs: 1 to 5 s each on 4 vCPUs (AMD EPYC), summing to 2.3 min.", "Its runs, timed or not, include those on the perfect crystal, and the semilocal search for the defect's structures."]}}